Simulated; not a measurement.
{"formula": "Bi2Ge3Te6", "space_group": "R-3m", "property": "infrared spectrum", "method": {"name": "r²SCAN+rVV10, from the harmonic vibrations at Γ and the Born charges, with the response to a field in r²SCAN", "program": "dft", "known_error": "In our tests of r²SCAN on 200 measured infrared and Raman lines of 41 crystals, half of the frequencies were within 1.6% and nine in ten within 7%, soft ones worst, but no intensity was compared with a measurement."}, "notes": ["By symmetry, the optical modes are 5A1g + 5Eg, seen in Raman spectra alone; and 5A2u + 5Eu, seen in infrared spectra alone.", "Only a few kinds of bond are examined in naming a mode's motion, so it may also stretch others.", "The lines are at their harmonic, transverse frequencies, and a negative one is imaginary. Stability away from Γ wasn't calculated. Intensities are areas, averaged over directions and for a mole of the formula as it's written. A relative one has the largest as 100, and is null where symmetry forbids the line. Brackets give the direction of the field that is absorbed. Only the main shares of the kinetic energy are given.", "The remaining notes are on the crystal's structure and ground state.", "The ground state's two gaps alone don't show whether spin–orbit coupling has inverted the bands.", "Without spin–orbit coupling, the gap in r²SCAN+rVV10 of a compound of Pb, Bi or Po can be far wider than the real one, as it is in PbTe and Bi₂Te₃.", "With spin–orbit coupling a gap in r²SCAN+rVV10 is usually too narrow, unless the bands are inverted, so it needn't be nearer the real one than the gap without."], "caution": "Some of these results are doubtful; see the notes after them.", "values": {"infrared_active_lines": 10, "strongest_line_cm-1": null, "as_calculated_for_the_unstable_structure": {"strongest_line_cm-1": null, "its_intensity_km_per_mol": null, "total_intensity_km_per_mol": 14270, "highest_polar_longitudinal_frequency_cm-1": 160, "lines": [{"frequency_cm-1": -72, "symmetry": "Eu (⊥ c)", "relative_intensity": 100, "raman_active": false, "kinetic_energy": "Ge 64%, Te 33%"}, {"frequency_cm-1": 22, "symmetry": "Eg", "relative_intensity": null, "raman_active": true, "kinetic_energy": "Bi 59%, Te 32%"}, {"frequency_cm-1": 35, "symmetry": "A1g", "relative_intensity": null, "raman_active": true, "kinetic_energy": "Te 49%, Bi 45%"}, {"frequency_cm-1": 39, "symmetry": "Eu (⊥ c)", "relative_intensity": 2, "raman_active": false, "kinetic_energy": "Te 44%, Bi 38%, Ge 18%"}, {"frequency_cm-1": 54, "symmetry": "A2u (∥ c)", "relative_intensity": 0, "raman_active": false, "kinetic_energy": "Te 62%, Bi 25%"}, {"frequency_cm-1": 60, "symmetry": "Eg", "relative_intensity": null, "raman_active": true, "kinetic_energy": "Ge 52%, Te 36%"}, {"frequency_cm-1": 80, "symmetry": "Eg", "relative_intensity": null, "raman_active": true, "kinetic_energy": "Te 64%, Ge 24%", "motion": "stretches Bi–Te"}, {"frequency_cm-1": 83, "symmetry": "Eu (⊥ c)", "relative_intensity": 0, "raman_active": false, "kinetic_energy": "Ge 55%, Te 43%"}, {"frequency_cm-1": 86, "symmetry": "A1g", "relative_intensity": null, "raman_active": true, "kinetic_energy": "Te 71%, Ge 20%"}, {"frequency_cm-1": 98, "symmetry": "Eu (⊥ c)", "relative_intensity": 2, "raman_active": false, "kinetic_energy": "Te 66%, Bi 22%", "motion": "stretches Bi–Te"}, {"frequency_cm-1": 99, "symmetry": "A2u (∥ c)", "relative_intensity": 9, "raman_active": false, "kinetic_energy": "Te 66%, Ge 29%", "motion": "stretches Bi–Te"}, {"frequency_cm-1": 107, "symmetry": "Eg", "relative_intensity": null, "raman_active": true, "kinetic_energy": "Te 99%"}, {"frequency_cm-1": 111, "symmetry": "Eg", "relative_intensity": null, "raman_active": true, "kinetic_energy": "Te 69%, Bi 17%", "motion": "stretches Bi–Te"}, {"frequency_cm-1": 113, "symmetry": "Eu (⊥ c)", "relative_intensity": 0, "raman_active": false, "kinetic_energy": "Te 60%, Ge 34%"}, {"frequency_cm-1": 116, "symmetry": "A2u (∥ c)", "relative_intensity": 6, "raman_active": false, "kinetic_energy": "Te 56%, Ge 43%"}, {"frequency_cm-1": 119, "symmetry": "A1g", "relative_intensity": null, "raman_active": true, "kinetic_energy": "Te 100%"}, {"frequency_cm-1": 151, "symmetry": "A1g", "relative_intensity": null, "raman_active": true, "kinetic_energy": "Te 55%, Bi 44%", "motion": "stretches Bi–Te"}, {"frequency_cm-1": 152, "symmetry": "A2u (∥ c)", "relative_intensity": 0, "raman_active": false, "kinetic_energy": "Te 49%, Bi 38%", "motion": "stretches Bi–Te"}, {"frequency_cm-1": 157, "symmetry": "A1g", "relative_intensity": null, "raman_active": true, "kinetic_energy": "Ge 73%, Te 26%"}, {"frequency_cm-1": 160, "symmetry": "A2u (∥ c)", "relative_intensity": 0, "raman_active": false, "kinetic_energy": "Ge 86%"}]}}, "structure": {"cell": {"a": 4.282, "c": 62.696}, "sites": [["Bi", "6c", 0, 0, 0.4475], ["Ge", "3a", 0, 0, 0], ["Ge", "6c", 0, 0, 0.2795], ["Te", "6c", 0, 0, 0.0803], ["Te", "6c", 0, 0, 0.191], ["Te", "6c", 0, 0, 0.3602]], "relaxed_in": "r²SCAN+rVV10", "starting_structure": "a guess, made by putting other elements into another crystal's structure, and relaxing or resizing it with learned potentials"}, "ground_state": {"method": "r²SCAN+rVV10", "program": "dft", "energy_above_hull_meV_per_atom": 43, "magnetic_order": "none"}, "notes_on_the_results": {"notes": ["The mode at 72i cm⁻¹ would give the strongest line if its frequency were real. No line or strength counts as a value, since the structure is unstable.", "The Born charges, as means over directions and each element's atoms, are 7.05 for Bi, 7.41 for Ge and −6.06 for Te. A line's dipole needn't follow from the mean Born charges, since their principal values run from 4.94 to 8.11 for Bi, from 4.42 to 9.23 for Ge and from −8.62 to −1.94 for Te.", "An imaginary frequency means that in r²SCAN+rVV10 the crystal would distort along that vibration. Moving the atoms along the vibration at 72i cm⁻¹ would lower the space group to Cm or C2, or further, depending on how its components are combined.", "Spin–orbit coupling more than halves the gap in r²SCAN+rVV10, so these values, which leave it out, may be far off."]}, "run_times": {"this_property": ["r²SCAN+rVV10 finite-difference Γ-point phonons with their ground state (11 atoms, 169 k-points): 2.0 min on 16 vCPUs (AMD EPYC).", "r²SCAN DFPT permittivity and Born charges with their ground state (11 atoms, 169 k-points, 361-point k-mesh for the density and further k-points of its own for the field's response): 2.1 min on 16 vCPUs (AMD EPYC).", "Together these used 67 vCPU-minutes."]}}